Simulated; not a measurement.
{"material": "Hf0.5Zr0.5O2 with Sc on 12.5% of the cation sites and Nb on 12.5% of the cation sites, stress-free", "series": ["Hf0.5Zr0.5O2 with 4 X on cation sites and 4 Nb on cation sites, in a cell of 32 formula units, stress-free: the element X changes", "Hf0.5Zr0.5O2 with n Sc on cation sites and n Nb on cation sites, in a cell of 32 formula units, stress-free: the number n changes", "Fluorite oxides with 4 Sc on cation sites and 4 Nb on cation sites, in a cell of 32 formula units, stress-free: the host changes"], "method": "Plane-wave PAW DFT in our DFT code, with static nuclei, in a neutral periodic cell of 32 formula units, Hf12Zr12Sc4Nb4O64. Structures were searched with the learned potential PET-MAD, which also proposed the steps, and relaxed on r²SCAN+rVV10's forces at the k-point (¼, ¼, ¼). Values in r²SCAN, PBEsol and LDA are each relaxed again in that functional, on its own lattice, and HSE06's are single points on the r²SCAN+rVV10 structures. Energies, gaps and charges are taken on four k-points that include Γ, after a search for lower electronic states, which also tries spin in the main method, and in the others if the gap is narrow. A gap is between the last filled and the first empty level there, a defect's included. The smooth cutoff is centred at 570 eV, or 510 eV in HSE06. The cell's edges are free and its angles held, but for the monoclinic phase's own. The polar phase's long axis is a, its polar and spacer layers alternate along b, and its polar axis is c. Space groups are those of the pure oxides. Each phase was tested for a plateau by relaxing its atoms further, towards 0.001 eV/Å, and then its cell if they moved, and any fall of over 0.5 meV per formula unit was kept. The cations are in one fixed quasi-random arrangement. Coordinations are Hoppe's effective ones, with their weighted bond lengths. The search for the tetragonal phase leans against forms in which Hf and Zr lose their eighth bond, and of two searches for a sevenfold phase, one that keeps it whole is preferred to one that half collapses. Two cells' levels are lined up by the mean electrostatic potential at their O atoms. There is no vibrational, surface or interface energy.", "known_errors": ["The checks against measurements give mean differences, for r²SCAN+rVV10 unless another method is named. Our marks were set beforehand. A value's is in brackets, and changes between compositions or stresses have to be within 50% of their size, with 80% going the right way.", "The polar phase's lattice constants, against measured ones of HfO2 with Ce, Y or Zr and of ZrO2: 0.6% off on 16 values (mark 1%). This met our marks.", "The HSE06 gap, against a film of Hf0.5Zr0.5O2: 6% too high on 1 value (mark 10%). This met our marks.", "The tetragonal phase's energy over the monoclinic's at 0 K, against the heats of that change in hot HfO2 and ZrO2: 28% too high on 2 values (mark 30%); the change is 98% off. This missed our marks.", "Whether the dopants with which one lab found a high remanent polarisation (Y, La, Sr, Ba, Nd, Sm and Er) favour polar over monoclinic HfO2, at 6.25%, more than those with a low one (Al, Ga, In, Mg, Co and Ni): 42 of 42 pairs go the right way. This met our marks. The order within either group wasn't tested.", "Which way HfO2's phases move with more Y, Sr, Ba, Mg or Ce, against experiment: 5 of 6 go the right way. This met our marks. The wrong one is Mg's.", "Other dopants weren't checked, nor the effects of vacancies or strain.", "VASP's r²SCAN+rVV10 differs by 6% on 23 energies (of 36 meV per formula unit on average).", "In undoped crystals, on 33 energies (of 47 meV per formula unit on average), the differences from the RPA are 6% for r²SCAN+rVV10, 33% for r²SCAN, 13% for PBEsol, 35% for LDA and 50% for HSE06.", "A doped cell's stress-free phases are searched twice, the second time harder. So a lower form may remain.", "Another quasi-random arrangement of the dopants changed 84 energies between phases by 24% on average, and 28 meV per formula unit at most."], "energy_over_the_polar_phase_meV_per_formula_unit": {"monoclinic (P2₁/c)": {"r²SCAN+rVV10": -39.2, "r²SCAN": -55.0, "PBEsol": -56.9, "LDA": -45.8, "HSE06": -64.9, "methods_agree_on_the_sign": "yes"}, "antipolar orthorhombic (Pbca)": {"r²SCAN+rVV10": -15.6, "r²SCAN": -11.0, "PBEsol": -13.0, "LDA": -15.8, "HSE06": -8.1, "methods_agree_on_the_sign": "yes"}, "tetragonal (P4₂/nmc)": {"r²SCAN+rVV10": 42.1, "r²SCAN": 40.6, "PBEsol": 41.2, "LDA": 30.5, "HSE06": 38.0, "methods_agree_on_the_sign": "yes"}, "non-polar orthorhombic (Pbcn)": {"r²SCAN+rVV10": 57.9, "r²SCAN": 16.7, "PBEsol": 56.2, "LDA": 115.7, "HSE06": -14.4, "methods_agree_on_the_sign": "no"}}, "lowest_of_these": {"r²SCAN+rVV10": "monoclinic", "r²SCAN": "monoclinic", "PBEsol": "monoclinic", "LDA": "monoclinic", "HSE06": "monoclinic"}, "r²SCAN+rVV10_over_the_polar_phase_in_two_other_quasi_random_arrangements_searched_once_meV_per_formula_unit": [{"monoclinic": -47.4, "antipolar": -17.4, "tetragonal": 42.0, "Pbcn": 53.2}, {"monoclinic": -44.4, "antipolar": -14.3, "tetragonal": 35.4, "Pbcn": 44.7}], "changes": {"from": "Hf0.5Zr0.5O2, stress-free", "the monoclinic (P2₁/c) phase's energy over the polar phase's, in meV per formula unit": {"r²SCAN+rVV10": -0.3, "r²SCAN": 0.7, "PBEsol": -0.5, "LDA": -1.6, "HSE06": 0.7, "methods_agree_on_the_sign": "too close to tell"}, "the antipolar orthorhombic (Pbca) phase's energy over the polar phase's, in meV per formula unit": {"r²SCAN+rVV10": 1.2, "r²SCAN": 2.0, "PBEsol": 1.0, "LDA": 0.1, "HSE06": 2.4, "methods_agree_on_the_sign": "too close to tell"}, "the tetragonal (P4₂/nmc) phase's energy over the polar phase's, in meV per formula unit": {"r²SCAN+rVV10": -11.8, "r²SCAN": -15.8, "PBEsol": -9.3, "LDA": -8.7, "HSE06": -16.2, "methods_agree_on_the_sign": "yes"}, "the non-polar orthorhombic (Pbcn) phase's energy over the polar phase's, in meV per formula unit": {"r²SCAN+rVV10": -30.4, "r²SCAN": -29.8, "PBEsol": -29.3, "LDA": -27.9, "HSE06": -33.9, "methods_agree_on_the_sign": "yes"}, "the polar phase's gap, in eV": {"r²SCAN+rVV10": -1.13, "r²SCAN": -1.11, "PBEsol": -0.99, "LDA": -1.01, "HSE06": -1.18, "methods_agree_on_the_sign": "yes"}, "the polar phase's last filled and first empty levels, in eV": {"HSE06": [0.13, -1.05]}}, "phases": {"polar orthorhombic (Pca2₁)": {"search": "PET-MAD relaxed 51 starts, of which 51 kept this phase, and r²SCAN+rVV10 refined 2.", "r²SCAN+rVV10": {"a_b_c_A": [5.233, 5.009, 5.042], "volume_per_cation_site_A3": 33.05, "by_element": {"Sc": {"coordination": 6.6, "bond_A": 2.152, "bader_charge_e": 2.13}, "Hf": {"coordination": 6.7, "bond_A": 2.129, "bader_charge_e": 2.73}, "Zr": {"coordination": 6.7, "bond_A": 2.139, "bader_charge_e": 2.69}, "Nb": {"coordination": 6.4, "bond_A": 2.04, "bader_charge_e": 2.88}, "O": {"coordination": 3.3, "bond_A": 2.12, "bader_charge_e": -1.33}}, "mean_anion_shifts_from_fluorite_A": {"tetragonal_along_a": 0.36, "polar_along_c": 0.287, "antipolar_along_c": 0.287}, "rms_shift_from_the_pure_phase_A": 0.07}, "r²SCAN": {"a_b_c_A": [5.253, 5.021, 5.058]}, "PBEsol": {"a_b_c_A": [5.224, 5.004, 5.035]}, "LDA": {"a_b_c_A": [5.177, 4.966, 4.991]}, "gap_eV": {"r²SCAN+rVV10": 3.45, "r²SCAN": 3.47, "PBEsol": 3.04, "LDA": 3.04, "HSE06": 4.54}}, "monoclinic (P2₁/c)": {"search": "PET-MAD relaxed 51 starts, of which 51 kept this phase, and r²SCAN+rVV10 refined 2.", "r²SCAN+rVV10": {"a_b_c_A": [5.251, 5.081, 5.182], "angles_deg": [90.0, 90.0, 99.2], "volume_per_cation_site_A3": 34.12, "by_element": {"Sc": {"coordination": 6.4, "bond_A": 2.14, "bader_charge_e": 2.12}, "Hf": {"coordination": 6.7, "bond_A": 2.125, "bader_charge_e": 2.72}, "Zr": {"coordination": 6.7, "bond_A": 2.134, "bader_charge_e": 2.68}, "Nb": {"coordination": 6.5, "bond_A": 2.04, "bader_charge_e": 2.88}, "O": {"coordination": 3.4, "bond_A": 2.119, "bader_charge_e": -1.32}}}, "r²SCAN": {"a_b_c_A": [5.291, 5.106, 5.177], "angles_deg": [90.0, 90.0, 99.4]}, "PBEsol": {"a_b_c_A": [5.258, 5.083, 5.168], "angles_deg": [90.0, 90.0, 99.6]}, "LDA": {"a_b_c_A": [5.199, 5.037, 5.137], "angles_deg": [90.0, 90.0, 99.5]}, "gap_eV": {"r²SCAN+rVV10": 3.29, "r²SCAN": 3.28, "PBEsol": 2.85, "LDA": 2.87, "HSE06": 4.35}, "last_filled_and_first_empty_levels'_shifts_from_the_polar_phase_eV": {"HSE06": [0.01, -0.18]}}, "antipolar orthorhombic (Pbca)": {"search": "PET-MAD relaxed 51 starts, of which 51 kept this phase, and r²SCAN+rVV10 refined 2.", "r²SCAN+rVV10": {"a_b_c_A": [5.214, 4.982, 5.045], "volume_per_cation_site_A3": 32.76, "by_element": {"Sc": {"coordination": 6.7, "bond_A": 2.159, "bader_charge_e": 2.13}, "Hf": {"coordination": 6.8, "bond_A": 2.132, "bader_charge_e": 2.73}, "Zr": {"coordination": 6.8, "bond_A": 2.142, "bader_charge_e": 2.69}, "Nb": {"coordination": 6.6, "bond_A": 2.047, "bader_charge_e": 2.88}, "O": {"coordination": 3.4, "bond_A": 2.123, "bader_charge_e": -1.33}}}, "r²SCAN": {"a_b_c_A": [5.224, 4.996, 5.06]}, "PBEsol": {"a_b_c_A": [5.207, 4.976, 5.038]}, "LDA": {"a_b_c_A": [5.167, 4.936, 4.994]}, "gap_eV": {"r²SCAN+rVV10": 3.45, "r²SCAN": 3.44, "PBEsol": 3.04, "LDA": 3.06, "HSE06": 4.53}, "last_filled_and_first_empty_levels'_shifts_from_the_polar_phase_eV": {"HSE06": [-0.09, -0.1]}}, "tetragonal (P4₂/nmc)": {"search": "PET-MAD relaxed 51 starts, of which 51 kept this phase, and r²SCAN+rVV10 refined 3.", "r²SCAN+rVV10": {"a_b_c_A": [5.181, 5.059, 5.047], "volume_per_cation_site_A3": 33.07, "by_element": {"Sc": {"coordination": 6.5, "bond_A": 2.16, "bader_charge_e": 2.14}, "Hf": {"coordination": 6.7, "bond_A": 2.136, "bader_charge_e": 2.74}, "Zr": {"coordination": 6.6, "bond_A": 2.146, "bader_charge_e": 2.7}, "Nb": {"coordination": 4.8, "bond_A": 1.95, "bader_charge_e": 2.85}, "O": {"coordination": 3.1, "bond_A": 2.115, "bader_charge_e": -1.33}}, "rms_shift_from_the_pure_phase_A": 0.16, "share_of_Hf_and_Zr_with_eight_bonds_of_those_that_vacancies_allow": 0.92}, "r²SCAN": {"a_b_c_A": [5.22, 5.07, 5.062]}, "PBEsol": {"a_b_c_A": [5.168, 5.053, 5.04]}, "LDA": {"a_b_c_A": [5.013, 5.093, 4.998]}, "gap_eV": {"r²SCAN+rVV10": 3.77, "r²SCAN": 3.77, "PBEsol": 3.34, "LDA": 3.16, "HSE06": 4.88}, "last_filled_and_first_empty_levels'_shifts_from_the_polar_phase_eV": {"HSE06": [-0.19, 0.15]}}, "non-polar orthorhombic (Pbcn)": {"search": "PET-MAD relaxed 51 starts, of which 51 kept this phase, and r²SCAN+rVV10 refined 2.", "r²SCAN+rVV10": {"a_b_c_A": [5.696, 4.908, 5.188], "volume_per_cation_site_A3": 36.26, "by_element": {"Sc": {"coordination": 5.8, "bond_A": 2.106, "bader_charge_e": 2.14}, "Hf": {"coordination": 5.8, "bond_A": 2.077, "bader_charge_e": 2.73}, "Zr": {"coordination": 5.8, "bond_A": 2.091, "bader_charge_e": 2.7}, "Nb": {"coordination": 5.5, "bond_A": 1.978, "bader_charge_e": 2.9}, "O": {"coordination": 2.8, "bond_A": 2.07, "bader_charge_e": -1.33}}}, "r²SCAN": {"a_b_c_A": [5.728, 4.909, 5.207]}, "PBEsol": {"a_b_c_A": [5.697, 4.903, 5.181]}, "LDA": {"a_b_c_A": [5.605, 4.892, 5.124]}, "gap_eV": {"r²SCAN+rVV10": 4.05, "r²SCAN": 4.05, "PBEsol": 3.63, "LDA": 3.64, "HSE06": 5.14}, "last_filled_and_first_empty_levels'_shifts_from_the_polar_phase_eV": {"HSE06": [-0.36, 0.25]}}}, "r²SCAN+rVV10_structure_of_the_polar_phase": {"cell_A": [[10.466, 0.0, 0.0], [0.0, 10.019, 0.0], [0.0, 0.0, 10.085]], "fractional_positions": {"Sc": "0.0153 0.0065 0.0029; 0.4863 0.2437 0.2564; 0.5195 0.5029 0.5010; 0.7686 0.7478 0.0029", "Hf": "0.0174 0.0092 0.5003; 0.9870 0.2386 0.7525; 0.0152 0.5077 0.5001; 0.9822 0.7429 0.2499; 0.2711 0.2420 0.4981; 0.2648 0.7403 0.5004; 0.4846 0.2413 0.7492; 0.5166 0.5088 0.9996; 0.4843 0.7392 0.2509; 0.7357 0.0078 0.7552; 0.7651 0.2397 0.9986; 0.7647 0.2397 0.4980", "Zr": "0.9867 0.2400 0.2512; 0.0118 0.5084 0.0012; 0.9798 0.7445 0.7533; 0.2354 0.0102 0.2467; 0.2330 0.0093 0.7503; 0.2652 0.2388 0.9983; 0.2331 0.5074 0.7516; 0.2649 0.7441 0.9978; 0.5163 0.0105 0.0023; 0.5149 0.0101 0.4943; 0.7351 0.0106 0.2470; 0.7647 0.7408 0.4968", "Nb": "0.2345 0.5093 0.2497; 0.4837 0.7389 0.7478; 0.7294 0.5095 0.2468; 0.7330 0.5094 0.7491", "O": "0.1332 0.1497 0.1270; 0.1188 0.1451 0.3760; 0.1336 0.1460 0.6239; 0.1194 0.1474 0.8735; 0.0672 0.4164 0.1897; 0.1856 0.4126 0.4251; 0.0647 0.4091 0.6800; 0.1836 0.4121 0.9335; 0.1391 0.6401 0.1300; 0.1147 0.6438 0.3752; 0.1342 0.6425 0.6247; 0.1132 0.6442 0.8776; 0.0692 0.9082 0.1838; 0.1857 0.9105 0.4348; 0.0660 0.9107 0.6792; 0.1865 0.9121 0.9307; 0.3813 0.1115 0.1253; 0.3684 0.1034 0.3756; 0.3843 0.1036 0.6254; 0.3698 0.1056 0.8737; 0.3123 0.3539 0.1864; 0.4355 0.3369 0.4385; 0.3171 0.3397 0.6816; 0.4346 0.3415 0.9307; 0.3833 0.6023 0.1260; 0.3573 0.6039 0.3705; 0.3917 0.6114 0.6265; 0.3667 0.6067 0.8738; 0.3208 0.8407 0.1762; 0.4340 0.8353 0.4306; 0.3176 0.8336 0.6862; 0.4379 0.8359 0.9214; 0.6350 0.1459 0.1235; 0.6209 0.1467 0.3760; 0.6338 0.1403 0.6272; 0.6168 0.1494 0.8752; 0.5721 0.4141 0.1805; 0.6890 0.4108 0.4198; 0.5732 0.4110 0.6869; 0.6868 0.4149 0.9256; 0.6360 0.6415 0.1267; 0.6177 0.6431 0.3732; 0.6379 0.6422 0.6317; 0.6082 0.6436 0.8690; 0.5655 0.9091 0.1826; 0.6832 0.9111 0.4327; 0.5621 0.8971 0.6835; 0.6831 0.9151 0.9315; 0.8820 0.1128 0.1251; 0.8687 0.1043 0.3764; 0.8841 0.1104 0.6253; 0.8639 0.1094 0.8727; 0.8149 0.3522 0.1832; 0.9348 0.3365 0.4373; 0.8123 0.3492 0.6861; 0.9358 0.3375 0.9352; 0.8809 0.6039 0.1274; 0.8634 0.5995 0.3715; 0.8791 0.6010 0.6249; 0.8585 0.5988 0.8704; 0.8179 0.8404 0.1864; 0.9358 0.8357 0.4332; 0.8145 0.8422 0.6779; 0.9333 0.8379 0.9288"}}, "run_times": ["one phase's search with PET-MAD, and its r²SCAN+rVV10 relaxations in our DFT code, 20 runs (96 atoms): 109 to 850 s each on 8 vCPUs (AMD EPYC, Intel Xeon).", "tighter r²SCAN+rVV10 relaxations of the phases in our DFT code, 15 runs (96 atoms): 54 to 296 s each on 8 vCPUs (AMD EPYC, Intel Xeon).", "r²SCAN+rVV10 single points in our DFT code, with a search for lower electronic states and Bader charges (96 atoms): 2,171 s on 16 vCPUs (Intel Xeon).", "the phases, bands and saddle relaxed again in r²SCAN, in our DFT code, with steps from PET-MAD (96 atoms): 2,189 s on 8 vCPUs (Intel Xeon).", "tighter r²SCAN relaxations of the phases in our DFT code (96 atoms): 861 s on 8 vCPUs (Intel Xeon).", "r²SCAN single points in our DFT code, with a search for lower electronic states (96 atoms): 345 s on 16 vCPUs (AMD EPYC).", "the phases, bands and saddle relaxed again in PBEsol, in our DFT code, with steps from PET-MAD (96 atoms): 1,446 s on 8 vCPUs (Intel Xeon).", "tighter PBEsol relaxations of the phases in our DFT code (96 atoms): 362 s on 8 vCPUs (Intel Xeon).", "PBEsol single points in our DFT code, with a search for lower electronic states (96 atoms): 242 s on 16 vCPUs (AMD EPYC).", "the phases, bands and saddle relaxed again in LDA, in our DFT code, with steps from PET-MAD (96 atoms): 2,991 s on 8 vCPUs (AMD EPYC).", "tighter LDA relaxations of the phases in our DFT code (96 atoms): 496 s on 8 vCPUs (Intel Xeon).", "LDA single points in our DFT code, with a search for lower electronic states (96 atoms): 110 s on 16 vCPUs (AMD EPYC).", "HSE06 single points in our DFT code, with a search for lower electronic states, 2 runs (96 atoms): 76 to 78 s each on one H100.", "r²SCAN+rVV10 single points in our DFT code, with a search for lower electronic states, 3 runs (96 atoms): 142 to 183 s each on 16 vCPUs (AMD EPYC, Intel Xeon 6975P-C)."]}